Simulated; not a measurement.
{"formula": "MgW4O12", "space_group": "P1", "property": "magnetic ground state among collinear orders", "method": {"name": "r²SCAN+U (U = 3 eV on W)", "program": "dft", "known_error": "On oxides and halides with a U in our tests, it told rightly whether a magnet has a net moment or is an antiferromagnet in 158 of 184, missed measured ordered moments by 0.3 μB on average, and gave an order to 10 of 11 that really have none. Its competing phases and elements may have used any of our builds. Put on one zero, their energies agreed within 0.13 meV per atom in nine of ten, but about one magnetic run in fifty ended in another state."}, "notes": ["The moments are spins alone, and a site's is that within a sphere whose radius is about 0.4 of its atom's shortest bond. That holds only a third to three quarters of a 4d or 5d ion's spin.", "A label such as W4 counts that element's sites, in the structure's order.", "The values with spin–orbit coupling rest on a further run, with no atom moved and the spins started along c. All the others leave it out.", "The polarisation is averaged over about 0.1 eV.", "The magnetic orders were compared without spin–orbit coupling, which is strong on W, and can change which is lowest.", "A U can give moments to a compound with one d electron that really has none, as it does the metal SrVO₃, and VO₂, whose ions really pair."], "caution": "Some of these results are doubtful; see the notes after them.", "values": {"magnetic_order": "ferrimagnetic", "kind_of_order_is_decided_in_this_method": true, "net_moment_μB_per_formula_unit": 0.54, "magnetisation_T": 0.03, "site_moments_μB": {"W4": 0.11, "W8": 0.04, "W6": 0.16, "W2": 0.07, "W3": 0.34, "W7": -0.28, "W5": 0.19, "O14": -0.04, "O15": -0.03, "O9": -0.04, "O18": -0.04, "O13": -0.09, "O1": 0.04}, "spin_polarisation_at_fermi_level_percent": 21, "with_spin_orbit": {"sizes_of_spin_moments_μB": {"W": {"from": 0.02, "to": 0.32}}, "net_spin_moment_μB_per_formula_unit": 0.73}, "without_it_on_the_same_k_points": {"sizes_of_spin_moments_μB": {"W": {"from": 0.02, "to": 0.34}}, "net_spin_moment_μB_per_formula_unit": 0.83}}, "structure": {"cell": {"a": 7.53, "b": 7.425, "c": 8.438, "alpha": 89.91, "beta": 63.54, "gamma": 90.1}, "sites": [["Mg", "1a", 0.0205, 0.033, 0.0024], ["Mg", "1a", 0.5216, 0.9915, 0.9997], ["W", "1a", 0.135, 0.809, 0.2715], ["W", "1a", 0.1517, 0.3132, 0.2429], ["W", "1a", 0.3869, 0.7837, 0.7588], ["W", "1a", 0.4084, 0.2889, 0.7383], ["W", "1a", 0.6375, 0.7978, 0.2682], ["W", "1a", 0.6436, 0.3023, 0.2456], ["W", "1a", 0.8963, 0.7749, 0.763], ["W", "1a", 0.8976, 0.2801, 0.7365], ["O", "1a", 0.0208, 0.7494, 0.5039], ["O", "1a", 0.0237, 0.3436, 0.4967], ["O", "1a", 0.1285, 0.5557, 0.206], ["O", "1a", 0.1382, 0.2467, 0.7668], ["O", "1a", 0.1386, 0.8648, 0.766], ["O", "1a", 0.1614, 0.055, 0.3009], ["O", "1a", 0.2589, 0.8765, 0.0099], ["O", "1a", 0.2975, 0.236, 0.0008], ["O", "1a", 0.3322, 0.5447, 0.7977], ["O", "1a", 0.3975, 0.3472, 0.2468], ["O", "1a", 0.4063, 0.7766, 0.2268], ["O", "1a", 0.4631, 0.0483, 0.7082], ["O", "1a", 0.5162, 0.752, 0.5047], ["O", "1a", 0.5222, 0.3392, 0.4966], ["O", "1a", 0.5808, 0.0527, 0.2947], ["O", "1a", 0.6242, 0.7811, 0.7952], ["O", "1a", 0.651, 0.3444, 0.7429], ["O", "1a", 0.7049, 0.5536, 0.2084], ["O", "1a", 0.7466, 0.2342, 0.9946], ["O", "1a", 0.776, 0.8774, 0.0055], ["O", "1a", 0.8769, 0.0458, 0.6992], ["O", "1a", 0.8939, 0.8545, 0.2535], ["O", "1a", 0.9118, 0.2511, 0.2181], ["O", "1a", 0.9164, 0.5423, 0.8014]], "relaxed_in": "r²SCAN+U (U = 3 eV on W)", "starting_structure": "a calculated one from the Materials Project"}, "ground_state": {"method": "r²SCAN+U", "program": "dft", "energy_above_hull_meV_per_atom": 97}, "notes_on_the_results": {"notes": ["By their coarse meshes of k-points, the list's energies can be several meV off.", "The crystal's structure is within 0.1 Å of space group Cm.", "The crystal's relaxation began in space group P1 with 17 atoms in the primitive cell, and didn't keep that symmetry.", "Another structure of this formula, one from the Materials Project in space group Pm, lies 18 meV per atom below the crystal.", "Spins are opposed in all of the W3–W7 pairs at 3.68 Å and in none of the W3–W5 pairs at 3.71 Å. The pairs that O bridges at over 140° are W–O–W at 3.68 Å (142 to 151°), half opposed; W–O–W at 3.71 Å (162°) and 3.75 Å (155°), all parallel; and W–O–W at 3.82 Å (141°) and 3.85 Å (165°), all opposed.", "This is the lowest state found from 51 collinear starts. The list's distances and energies, per magnetic atom, are from rougher runs with fewer k-points, on one structure from earlier in the search, far from the final one. The order that ends lowest has none at 3.75 Å, all at 3.77 Å, all at 3.85 Å and none at 7.42 Å opposed. With the two compared states relaxed and with the full k-points, this state lies 52 meV per magnetic atom below parallel spins. This state was relaxed from the starting structure, and keeps the unequal bonds that the first relaxation evened out. The list leaves out further states, from −20 up. The atoms that count as magnetic here are 3/8 of the W.", "The electrons with a U may settle in several states, and this is the lowest that a search found in this cell.", "The ground state's Fermi level lies about 1.1 eV above a gap of about 1.5 eV, with 4 electrons between them for every 34 atoms.", "Its states at the Fermi level have no value with spin–orbit coupling, since the ground state and the further runs with it and without it don't all have the same net moment, which may or may not be the coupling's doing.", "The crystal comes out as a metal with its U, which suits insulators: a U favours moments, and an order of charges or orbitals that would open a gap can be missed."]}}